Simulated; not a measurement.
{"reaction": "[Pt(C₃H₄N₂)(H₂O)₃]²⁺ ⇌ [Pt(C₃H₄N₂)(OH)(H₂O)₂]⁺ + H⁺", "what": "Loss of a proton from Pt(II) with 1 × pyrazole, at a net charge of +2", "ligand": {"name": "pyrazole", "as_a_neutral_molecule": "C₃H₄N₂", "SMILES_without_its_movable_protons,_and_with_its_donors_numbered": "c1cc[n-:1][n:2]1"}, "about": "An equilibrium in water at 25 °C and infinite dilution, of the sort that decides what wet etches, cleans and polishes dissolve and keep in solution. A complex here has one central atom, and is given in its lowest form found, with whatever number of bound waters that has. Ions and ligands are crossed to fill series, so many of these species would really precipitate, polymerise or react further, or form too slowly to be seen, and none of that is considered.", "series": ["Loss of a proton from M(II) with 1 × pyrazole, at a net charge of +2", "Loss of a proton from Pt(II) with 1 × L, at a net charge of +2", "Loss of a proton from Pt(II) with n × pyrazole, at a net charge of +2", "Loss of a proton from Pt(II) with 1 × pyrazole, at a net charge of q"], "method": {"solvent": "There are two models of the water, both inside a continuum. The fuller one gives each solute 12 explicit outer waters, beyond any that are bound to its centre. The other has no outer waters. The continuum has no hydrogen bonds, and hydrates small or highly charged ions too weakly, so without outer waters a reaction that neutralises charge is often too favourable by many powers of ten.", "structures": "The learned potential OrbMol-v2, with a cheap continuum and corrections from DFT, searched the number of bound waters, the donors, the protons' places, the shape and the conformation. The lowest forms were then relaxed in B3LYP-D4 by PySCF, in C-PCM water with SMD's radii, with def2-SVP on H to F, def2-TZVP on heavier atoms (less the main groups' f functions), and diffuse functions on N, chalcogens and halogens. They were ranked by their free energy in ωB97M-V, the main method, less 8 kJ/mol for each bound water, which is our estimate of its gain from outer waters. The lowest was given outer waters, as were any close second and any likely form with one or two more bound waters, which may last only among outer ones. The lowest of those was then taken, by that method and the potential's vibrations, or by DFT's own where those were in doubt. It's used in every method. The model with no outer waters uses the form from which that cluster was begun, which needn't be its own lowest. Except under its clusters, a species is described below as it is with no outer waters.", "outer_waters": "The learned potential searched about 250 arrangements of the outer waters on that form, and B3LYP-D4 relaxed the whole of the likeliest cluster in which the solute keeps its protons and ligands. Its vibrations are from one-sided differences of DFT's forces, less the potential's estimate of their anharmonic error. A solute X has the chemical potential of X(H₂O)₁₂, less that of (H₂O)₁₂ at a twelfth of the liquid's concentration. One minimum so stands for the liquid's many arrangements. Bound waters may come off as it relaxes, which leaves more than 12 outer ones, and those further ones are subtracted at water's own chemical potential. The solute's conformation isn't searched again among the waters, so it may keep an inner hydrogen bond that they would really open. A free ligand, or an ion with only water's ligands, usually has the mean of two or three independent searches. Any CCSD(T) value with outer waters is ωB97M-V's, plus what CCSD(T) changes in the reaction without them, in which each proton is for this counted as H₃O⁺ less H₂O. There is none if a species has another form among the waters.", "free_energies": "All methods share the terms for nuclear motion: a rigid rotor with B3LYP-D4's unscaled harmonic vibrations, from differences of its forces, with Grimme's free-rotor entropy for modes under about 100 cm⁻¹. Small imaginary wavenumbers, which waters' nearly free turns often give, count as real. The terms include the spin's multiplicity and the symmetry number, which for a complex and its clusters is that of its donors on the nearest ideal polyhedron, halved if it's chiral and its ligand isn't. A linear complex has the whole molecule's, if that is larger. Other forms, conformers and orbital degeneracy aren't counted. Solutes are at 1 mol/L, and water is the pure liquid.", "energies": "Final energies are single points by PySCF, in the def2-TZVPD basis with density fitting, in SMD's continuum of water at 25 °C, with SMD18's radii for Br and I and at least 2 Å for each metal. Elements past Kr have def2's scalar-relativistic core potentials, and there is no other relativity, no spin–orbit coupling and no counterpoise correction. The second continuum is C-PCM, with 1.2 times the van der Waals radii (1.32 Å for H, and at least 2.4 Å for metals) and no surface tensions. The values in a vacuum are on the same structures. There most ions with two or more negative charges don't bind their last electrons, which only the basis holds in. CCSD(T) is a composite estimate of its basis limit in a vacuum, with ωB97M-V's solvation energy added: Hartree–Fock in quadruple zeta, MP2's correlation extrapolated from triple and quadruple zeta (both by PySCF), and Psi4's DLPNO-CCSD(T) less its local MP2 in triple zeta, with its normal cut-offs, but for a tight one on pairs and looser ones on triples. The bases are jun-cc-pV(n+d)Z for H, B to F and Al to Cl, cc-pwCVnZ for the d block, and aug-cc-pwCVnZ less its highest diffuse shell for the heavier p block, with core potentials from Cu on. The d block's outer cores and the heavier p block's d shells are correlated, and other cores are frozen. On 14 small reactions of ours, the local approximation was 0.014 eV (0.6% of their mean size) from canonical CCSD(T) on average, and at most 0.04 eV (3%), and bound every complex a little too weakly.", "water": "With outer waters, a water molecule's chemical potential is the step from (H₂O)₁₂ to (H₂O)₁₃, by the means of about 16 searches of each. Without them, it's that of one molecule in the continuum, at 55.34 mol/L.", "protons": "With outer waters, the proton's chemical potential is calculated, as the step from (H₂O)₁₂ to H⁺(H₂O)₁₂. Without them it isn't calculated: its hydration free energy is −1112.5 kJ/mol, which Tissandier and colleagues derived from measurements (as given by Kelly, Cramer and Truhlar, J. Phys. Chem. B 111, 408).", "properties": "Charges, spins and Wiberg's bond orders are of ωB97M-V's orbitals in SMD, in intrinsic atomic orbitals that are built on the free atoms' Hartree–Fock orbitals. The frontier levels are that calculation's too, where the lowest empty one is often a diffuse state, and the dipole is about the centre of mass.", "tests": "Of 464 species that were searched again with twice the starts, 13 came out over 14 kJ/mol lower with outer waters, which is 2.5 powers of ten in a constant, and 13 as much higher. The largest fall was 25 kJ/mol. Of 925 searches of outer waters on ions that had several, 1 ended over 25 kJ/mol above their middle one, or the lower of two. Such a stray is left out, but wouldn't be noticed in a complex with a ligand, which nearly always has only one. In 189 reactions with no outer waters, ωB97M-V/def2-QZVPPD was 2.9 kJ/mol from the main method on average (4.2% of their free energies' mean size). In 189 reactions with no outer waters, ωB97M-V by Psi4 was 0.9 kJ/mol from the main method on average (1.3% of their free energies' mean size).", "runs": "The runs below include those on rival forms, whose warnings needn't apply to the forms that are used."}, "results": [{"model": "with 12 outer waters", "equation": "[Pt(C₃H₄N₂)(H₂O)₃]²⁺ ⇌ [Pt(C₃H₄N₂)(OH)(H₂O)₂]⁺ + H⁺", "known_error": "Against 183 pKa values of complexes and oxoacids that were measured, or follow from measured constants, ωB97M-V's values with 12 outer waters were 1.6 powers of ten off on average (26% of their mean size), with a mean error of −0.3. The other methods' average misses were: PBE0-D3(BJ) 2.2, r²SCAN-D4 2.6, CCSD(T) 2.1 (on 81). Between like-charged cases that differ only in the ion or the ligand, the 1548 changes were off by 55% of their measured mean size, and 90% of the 1221 of a power of ten or more had the right sign. Within one oxidation state, the 563 changes were off by 80% of their measured mean size, and 85% of the 362 of a power of ten or more had the right sign. The check of ωB97M-V, whose marks were 2 powers of ten, 50% and 85%, was missed. For the 27 with this case's charges, the mean error was −0.4, with a standard deviation of 1.6. Too few have this ion or this ligand to give an error for those.", "scatter": "Independent searches of one solute's outer waters scatter by about 6 kJ/mol, which here is a standard deviation of about 1.4 in the value.", "pKa": {"ωB97M-V": 4.7, "PBE0-D3(BJ)": 4.3, "r²SCAN-D4": 2.8, "CCSD(T)": 3.7}, "agreement": "The 4 methods agree in sign, and span 1.9, or 40% of ωB97M-V's value. They share the structures and the model of the water, whose errors aren't in that spread."}, {"model": "with no outer waters", "equation": "[Pt(C₃H₄N₂)(H₂O)₃]²⁺ ⇌ [Pt(C₃H₄N₂)(OH)(H₂O)₂]⁺ + H⁺", "known_error": "Against 184 pKa values of complexes and oxoacids that were measured, or follow from measured constants, ωB97M-V's values with no outer waters were 3.7 powers of ten off on average (61% of their mean size), with a mean error of −1.6. The other methods' average misses were: PBE0-D3(BJ) 3.7, r²SCAN-D4 3.6, LC-ωPBE-D3(BJ) 3.8, CCSD(T) 4.3 (on 98). Between like-charged cases that differ only in the ion or the ligand, the 1583 changes were off by 91% of their measured mean size, and 87% of the 1256 of a power of ten or more had the right sign. Within one oxidation state, the 564 changes were off by 118% of their measured mean size, and 85% of the 363 of a power of ten or more had the right sign. The check of ωB97M-V, whose marks were 2 powers of ten, 50% and 85%, was missed. For the 27 with this case's charges, the mean error was −3.1, with a standard deviation of 2.6. Too few have this ion or this ligand to give an error for those.", "pKa": {"ωB97M-V": -2.7, "PBE0-D3(BJ)": -1.0, "r²SCAN-D4": -2.9, "LC-ωPBE-D3(BJ)": 0.4, "CCSD(T)": -2.1}, "agreement": "The 5 methods differ in sign, and span 3.3, or 122% of ωB97M-V's value. They share the structures and the model of the water, whose errors aren't in that spread.", "in_another_continuum": {"ωB97M-V in C-PCM": -7.0}}], "free_energy's_parts_kJ_per_mol": {"ωB97M-V energy in a vacuum": 564.2, "ωB97M-V SMD solvation": 586.5, "the protons' cited hydration": -1112.5, "B3LYP-D4 nuclear motion, with spin and symmetry": -53.7, "total with no outer waters": -15.5, "ωB97M-V change to the model with outer waters": 42.2, "total with 12 outer waters": 26.7}, "species": [{"species": "[Pt(C₃H₄N₂)(H₂O)₃]²⁺", "spin": "singlet", "spins_tried": ["singlet"], "coordination_number": 4, "shape": "square planar", "opposite_each_other": ["H₂O and H₂O", "H₂O and ring N of C₃H₄N₂"], "bonds_to_the_centre": [{"donor": "ring N of C₃H₄N₂", "B3LYP-D4_lengths_Å": [1.989], "ωB97M-V_bond_orders": [0.52]}, {"donor": "H₂O", "B3LYP-D4_lengths_Å": [2.043, 2.043, 2.074], "ωB97M-V_bond_orders": [0.37, 0.37, 0.31]}], "ωB97M-V_charges_e": {"Pt": 0.93, "C₃H₄N₂": 0.34, "H₂O, on average": 0.24}, "the_ligands'_movable_protons_are_on": {"ring N": 1}, "most_positive_proton": {"on": "O", "ωB97M-V_charge_e": 0.461, "B3LYP-D4_bond_length_Å": 0.976}, "ωB97M-V_levels_eV": {"highest filled": -9.772, "lowest empty": 0.22}, "ωB97M-V_dipole_D": 7.11, "ωB97M-V_SMD_solvation_energy_kJ_per_mol": -878.0, "CCSD_T1_diagnostic": 0.0147, "B3LYP-D4_zero_point_energy_kJ_per_mol": 397.6, "symmetry_number": 2, "searched": {"relaxations by the learned potential": 352, "constitutions ranked by DFT": 8, "forms that DFT began to relax": 5}, "B3LYP-D4_harmonic_wavenumbers_cm⁻¹": "36 82 91 111 132 136 178 183 219 229 285 295 452 483 487 548 622 624 655 658 665 777 803 842 860 892 918 938 970 1060 1084 1143 1216 1299 1406 1454 1527 1567 1588 1594 1599 3271 3280 3289 3589 3682 3689 3698 3751 3754 3766", "B3LYP-D4_atoms_Å": "Pt 0.000 0.000 0.000; C 2.900 -0.509 2.886; C 3.207 0.814 2.586; C 2.297 1.188 1.587; N 1.491 0.151 1.307; N 1.869 -0.870 2.101; H 3.333 -1.214 3.593; H 3.987 1.427 3.028; H 2.181 2.131 1.059; O -1.559 -0.102 -1.365; O 0.423 -1.989 -0.207; O -0.388 1.994 0.212; H -2.350 -0.546 -1.006; H -0.369 -2.533 -0.381; H -1.057 2.313 -0.425; H 1.393 -1.770 2.050; H -1.328 -0.581 -2.183; H -0.728 2.220 1.099; H 1.040 -2.159 -0.943", "its_clusters_with_outer_waters": [{"hydrogen_bonds_given_to_the_outer_waters": 6, "hydrogen_bonds_taken_from_them": 1, "ωB97M-V_charge_on_them_e": 0.61, "B3LYP-D4_bonds_to_the_centre_Å": {"ring N of C₃H₄N₂": [1.997], "H₂O": [2.037, 2.038, 2.06]}, "ωB97M-V_chemical_potential_less_that_with_no_outer_waters_kJ_per_mol": -57.5}], "the_first_cluster's_B3LYP-D4_atoms_Å": "Pt 0.000 0.000 0.000; C 2.598 -1.225 2.960; C 2.263 -0.014 3.554; C 1.350 0.590 2.675; N 1.150 -0.213 1.619; N 1.911 -1.307 1.805; H 3.266 -2.027 3.268; H 2.630 0.383 4.497; H 0.833 1.543 2.743; O -1.175 0.268 -1.671; O 0.668 -1.821 -0.623; O -0.660 1.796 0.702; H -2.154 0.099 -1.502; H -0.080 -2.506 -0.647; H -0.327 2.564 0.139; H 1.899 -2.043 1.097; H -0.927 -0.271 -2.489; H -1.668 1.823 0.699; H 1.107 -1.800 -1.534; O -1.483 1.330 -5.243; H -1.139 1.768 -6.036; H -1.393 1.980 -4.504; O 1.734 -1.817 -3.008; H 2.425 -1.147 -3.121; H 0.946 -1.473 -3.499; O -5.674 -4.430 -1.155; H -5.994 -4.921 -1.928; H -6.452 -3.944 -0.838; O -3.726 -0.153 -1.243; H -3.767 -1.146 -1.341; H -4.263 0.206 -1.966; O -2.944 -2.372 -4.315; H -3.053 -3.048 -5.001; H -3.395 -1.554 -4.656; O -3.284 1.769 0.692; H -3.539 1.022 0.103; H -3.650 1.551 1.562; O -3.924 0.010 -5.158; H -4.478 0.455 -4.498; H -3.102 0.553 -5.211; O -1.226 -3.589 -0.557; H -0.973 -4.419 -0.988; H -2.082 -3.318 -0.984; O -1.319 2.766 -2.886; H -2.204 3.129 -2.725; H -1.303 1.910 -2.397; O -0.637 -0.935 -3.936; H -0.821 -0.168 -4.529; H -1.373 -1.573 -4.104; O 0.162 3.805 -0.790; H -0.276 3.565 -1.641; H 1.114 3.771 -0.973; O -3.541 -2.772 -1.687; H -4.319 -3.362 -1.536; H -3.400 -2.729 -2.665"}, {"species": "[Pt(C₃H₄N₂)(OH)(H₂O)₂]⁺", "spin": "singlet", "spins_tried": ["singlet"], "coordination_number": 4, "shape": "square planar", "opposite_each_other": ["H₂O and OH", "H₂O and ring N of C₃H₄N₂"], "bonds_to_the_centre": [{"donor": "ring N of C₃H₄N₂", "B3LYP-D4_lengths_Å": [1.988], "ωB97M-V_bond_orders": [0.51]}, {"donor": "OH", "B3LYP-D4_lengths_Å": [1.987], "ωB97M-V_bond_orders": [0.56]}, {"donor": "H₂O", "B3LYP-D4_lengths_Å": [2.087, 2.108], "ωB97M-V_bond_orders": [0.29, 0.28]}], "ωB97M-V_charges_e": {"Pt": 0.86, "C₃H₄N₂": 0.29, "H₂O, on average": 0.2, "OH": -0.55}, "the_ligands'_movable_protons_are_on": {"ring N": 1}, "most_positive_proton": {"on": "O", "ωB97M-V_charge_e": 0.451, "B3LYP-D4_bond_length_Å": 0.975}, "ωB97M-V_levels_eV": {"highest filled": -9.295, "lowest empty": 0.539}, "ωB97M-V_dipole_D": 5.71, "ωB97M-V_SMD_solvation_energy_kJ_per_mol": -291.4, "CCSD_T1_diagnostic": 0.0159, "B3LYP-D4_zero_point_energy_kJ_per_mol": 362.8, "symmetry_number": 1, "searched": {"relaxations by the learned potential": 352, "constitutions ranked by DFT": 17, "forms that DFT began to relax": 9}, "B3LYP-D4_harmonic_wavenumbers_cm⁻¹": "45 90 104 119 134 164 179 203 225 245 288 296 419 435 570 612 621 630 652 728 770 776 788 890 922 934 950 964 1051 1077 1126 1217 1284 1404 1452 1522 1556 1591 1600 3268 3278 3286 3458 3702 3712 3765 3770 3782", "B3LYP-D4_atoms_Å": "Pt 0.000 0.000 0.000; C -0.879 -0.690 -3.945; C -1.199 -1.975 -3.517; C -0.970 -1.973 -2.132; N -0.539 -0.759 -1.756; N -0.489 0.005 -2.861; H -0.901 -0.225 -4.928; H -1.551 -2.804 -4.125; H -1.093 -2.767 -1.399; O 0.540 0.835 1.835; O -0.352 -1.839 0.970; O 0.358 1.721 -0.926; H -0.295 2.360 -0.598; H 1.413 0.527 2.140; H -0.411 -1.746 1.938; H 0.359 -2.485 0.811; H -0.178 0.976 -2.742; H 0.612 1.805 1.778", "its_clusters_with_outer_waters": [{"hydrogen_bonds_given_to_the_outer_waters": 5, "hydrogen_bonds_taken_from_them": 2, "ωB97M-V_charge_on_them_e": 0.25, "B3LYP-D4_bonds_to_the_centre_Å": {"ring N of C₃H₄N₂": [1.993], "OH": [2.007], "H₂O": [2.071, 2.087]}, "ωB97M-V_chemical_potential_less_that_with_no_outer_waters_kJ_per_mol": -22.4}], "the_first_cluster's_B3LYP-D4_atoms_Å": "Pt 0.000 0.000 0.000; C -0.878 -1.345 -3.779; C -0.493 -2.589 -3.287; C -0.137 -2.363 -1.947; N -0.300 -1.064 -1.658; N -0.747 -0.461 -2.772; H -1.232 -1.029 -4.758; H -0.472 -3.533 -3.824; H 0.222 -3.053 -1.188; O 0.281 1.083 1.742; O 0.626 -1.690 1.053; O -0.526 1.614 -1.071; H -1.167 2.140 -0.552; H 1.063 0.685 2.232; H -0.060 -1.934 1.756; H 1.396 -1.392 1.602; H -0.927 0.548 -2.713; H 0.423 2.078 1.639; O -2.098 3.342 0.625; H -1.223 3.604 0.998; H -2.448 4.139 0.200; O 1.006 -1.436 4.982; H 0.432 -0.741 5.399; H 1.361 -1.964 5.712; O -0.757 0.455 5.831; H -1.231 0.541 4.965; H -0.377 1.330 6.002; O 1.620 3.139 -1.018; H 1.687 3.705 -1.801; H 0.790 2.575 -1.140; O 1.795 5.142 3.332; H 1.593 4.825 4.227; H 2.762 5.091 3.271; O 3.319 1.046 -0.423; H 2.813 1.860 -0.661; H 2.621 0.370 -0.350; O 0.510 3.661 1.414; H 1.024 3.706 0.574; H 0.994 4.190 2.093; O -3.833 2.078 2.346; H -3.247 2.560 1.712; H -4.484 1.622 1.791; O -0.974 -2.176 3.083; H -0.291 -2.093 3.785; H -1.476 -1.331 3.157; O 4.501 0.905 2.059; H 4.595 1.791 2.441; H 4.111 1.051 1.160; O -1.885 0.432 3.353; H -1.144 0.730 2.779; H -2.662 0.960 3.046; O 2.202 -0.358 2.777; H 2.013 -0.695 3.683; H 3.104 0.040 2.723"}], "run_times": ["a search by a learned potential (OrbMol-v2, with a cheap continuum), with single points and forces by B3LYP-D4 in C-PCM water in PySCF, 4 runs (18 to 21 atoms): 285 to 365 s each on 8 vCPUs (AMD EPYC).", "relaxation of the likeliest forms by B3LYP-D4 in C-PCM water, in PySCF, 2 runs (18 to 19 atoms): 271 to 566 s each on 8 vCPUs (AMD EPYC, Intel Xeon).", "a search by a learned potential (OrbMol-v2, with a cheap continuum), with single points by B3LYP-D4 in C-PCM water in PySCF (3 atoms): 18 s on 8 vCPUs (AMD EPYC).", "relaxation of the likeliest forms by B3LYP-D4 in C-PCM water, in PySCF (3 atoms): 17 s on 4 vCPUs (AMD EPYC).", "vibrations by B3LYP-D4 in C-PCM water, in PySCF (3 atoms): 5 s on 4 vCPUs (AMD EPYC).", "def2-TZVPD single points in PySCF, in four functionals in SMD water, and in ωB97M-V also in C-PCM and a vacuum, 6 runs (3 to 19 atoms): 11 to 431 s each on 4 vCPUs (AMD EPYC).", "vibrations by B3LYP-D4 in C-PCM water, in PySCF, 2 runs (18 to 19 atoms): 288 to 537 s each on 16 vCPUs (AMD EPYC).", "a search of outer waters by a learned potential (OrbMol-v2, with a cheap continuum), 2 runs (54 to 55 atoms): 709 to 970 s each on 32 vCPUs (AMD EPYC, Intel Xeon).", "relaxation with outer waters by B3LYP-D4 in C-PCM water, in PySCF, 2 runs (54 to 55 atoms): 751 to 942 s each on 16 vCPUs (AMD EPYC, Intel Xeon).", "vibrations with outer waters by B3LYP-D4 in C-PCM water, in PySCF, 4 runs (54 to 55 atoms): 1,673 to 2,203 s each on 32 vCPUs (AMD EPYC).", "def2-TZVPD single points in PySCF, in three functionals in SMD water, 2 runs (54 to 55 atoms): 1,254 to 1,429 s each on 16 vCPUs (Intel Xeon)."]}